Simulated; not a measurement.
{"formula": "K3B6O10Cl", "space_group": "R3m", "property": "relaxed structure and ground state", "method": {"name": "PBEsol", "program": "VASP 6.6.1", "in_general": "The crystal is relaxed with density functional theory in VASP, a plane-wave PAW code, using PBEsol, a GGA functional, with spin. DFT starts from a learned potential's guess (PET-MAD or PET-OMat) where that lies near the starting structure, and from the starting structure too where the guess goes far. A few collinear magnetic orders are tried wherever a moment survives, and the relaxation keeps the starting symmetry unless such an order lowers it. All this is at 0 K, for perfectly ordered crystals, without zero-point energy, spin–orbit coupling, a Hubbard U or long-range dispersion forces. VASP gives the energies, forces and stresses, and our own optimiser moves the atoms and the cell, with the stress corrected for the finite cutoff."}, "structure": {"cell": {"a": 10.068, "c": 8.9}, "sites": [["K", "9b", 0.1537, 0.8463, 0], ["B", "9b", 0.1507, 0.8493, 0.553], ["B", "9b", 0.246, 0.754, 0.3346], ["O", "3a", 0, 0, 0.6587], ["O", "9b", 0.2231, 0.7769, 0.4915], ["O", "18c", 0.0989, 0.4311, 0.2563], ["Cl", "3a", 0, 0, 0.2044]], "relaxed_in": "PBEsol", "starting_structure": "a measured one from the Crystallography Open Database", "before_relaxation": {"space_group": "R3m", "cell": {"a": 10.062, "c": 8.836}, "sites": [["K", "9b", 0.1538, 0.8462, 0], ["B", "9b", 0.1508, 0.8492, 0.5546], ["B", "9b", 0.2459, 0.7541, 0.336], ["O", "3a", 0, 0, 0.6602], ["O", "9b", 0.2232, 0.7768, 0.4936], ["O", "18c", 0.0991, 0.4316, 0.2577], ["Cl", "3a", 0, 0, 0.2112]]}}, "values": {"volume_Å3_per_atom": 13.02, "density_g_per_cm3": 2.41, "formation_energy_eV_per_atom": -2.439, "band_gap_eV": 5.36, "least_direct_gap_eV": 5.36, "magnetic_order": "none"}, "measured": ["Measured at an unlisted temperature: a = 10.062 Å and c = 8.836 Å (Wu et al., Journal of the American Chemical Society, 2011; COD 4106144). The relaxed volume is 0.8% larger. In the measured cell, the relaxed fractional coordinates put every atom within 0.05 Å of its measured place."], "notes_on_the_results": {"notes": ["Relaxed K₃B₆O₁₀Cl: space group R3m, 20 atoms in the primitive cell, 13.02 Å³ per atom, 2.41 g/cm³", "Neighbours: K has 6 O (2 at 2.76, 2 at 2.78 and 2 at 2.86 Å) and 2 Cl at 3.24 and 3.34 Å. B1 has 3 O (2 at 1.37 and 1 at 1.38 Å). B2 has 4 O (1 at 1.45, 2 at 1.47 and 1 at 1.53 Å). O1 has 3 B at 1.53 Å. O2 and O3 have 2 B at 1.37 to 1.47 Å (124 to 129° apart) and 2 K at 2.76 to 2.86 Å. Cl has 6 K (3 at 3.24 and 3 at 3.34 Å). The shortest K–B distance is 3.13 Å.", "Formation energy: −2.439 eV per atom, from bcc K (space group Im-3m), α-rhombohedral B (space group R-3m), O₂ molecules and Cl₂ molecules.", "Magnetism: no moments survive from a start with parallel spins.", "Band gap (PBEsol): 5.36 eV, direct, at Γ."]}, "run_times": {"this_calculation": ["VASP, PBEsol single point, 2 runs (20 atoms): 29 s (3×3×3 k-mesh, spin-polarised, light settings) and 43 s (100 k-points) on 32 vCPUs (Intel Xeon).", "The learned potential PET-OMat, finite-difference Hessian to precondition DFT's relaxation (20 atoms): 10 s on 4 vCPUs (Intel Xeon).", "VASP, PBEsol relaxation (20 atoms, 3×3×3 k-mesh, 3 steps): 65 s on 32 vCPUs (AMD EPYC).", "VASP, PBEsol single point with band energies (20 atoms, 54 k-points, bands at 42 k-points): 47 s on 32 vCPUs (AMD EPYC).", "Together these used 99 vCPU-minutes."]}}